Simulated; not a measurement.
{"formula": "KNaNbOF5", "space_group": "P4/nmm", "property": "band gap under pressure", "method": {"name": "r²SCAN, from cells of slightly less and more volume with the shape and atoms relaxed, at 0 K", "program": "dft", "known_error": "In our tests of r²SCAN on nine mostly stiff crystals without moments, the gap's dE/d ln V was on average 1.0 eV from the measured one and its dE/dP 7 meV per GPa, though a soft crystal's error per GPa can be many times that."}, "notes": ["The remaining notes are on the crystal's structure and ground state.", "In a wide-gap oxide of Ti, V, Nb, Ta, Mo or W, the gap in r²SCAN is typically 0 to 15% below the measured edge of absorption, by our tests."], "caution": "Some of these results are doubtful; see the notes after them.", "values": {"gap_slope_with_pressure_meV_per_GPa": 7.8, "gap_slope_with_log_volume_eV": -0.27, "least_direct_gap_slope_with_log_volume_eV": -0.36, "hydrostatic_bulk_modulus_GPa": 34.8}, "structure": {"origin_choice": 2, "cell": {"a": 5.918, "c": 8.514}, "sites": [["K", "2a", 0.75, 0.25, 0], ["Na", "2c", 0.25, 0.25, 0.266], ["Nb", "2c", 0.25, 0.25, 0.736], ["O", "2c", 0.25, 0.25, 0.5336], ["F", "2c", 0.25, 0.25, 0.9905], ["F", "8j", 0.0191, 0.0191, 0.7751]], "relaxed_in": "r²SCAN", "starting_structure": "a calculated one from the Materials Project"}, "ground_state": {"method": "r²SCAN", "program": "dft", "energy_above_hull_meV_per_atom": 9, "band_gap_eV": 5.1, "magnetic_order": "none"}, "notes_on_the_results": {"notes": ["With 2% less and more volume (steps of 0.02 in ln V), and the shape and atoms relaxed, the pressure changes by +0.74 and −0.65 GPa, which is a bulk modulus of 34.8 GPa. Each 1% of volume changes a by 0.36% and c by 0.28%.", "The r²SCAN gap changes by +6 meV when squeezed and by −5 meV when stretched, so dE/d ln V is −0.27 eV and dE/dP is 7.8 meV per GPa.", "The least direct gap changes by +8 meV when squeezed and by −7 meV when stretched, so its dE/d ln V is −0.36 eV and its dE/dP is 10.5 meV per GPa.", "A slope of under 1 eV in the volume is within the method's error, so even its sign is unsure."]}, "run_times": {"this_property": ["r²SCAN relaxation in a fixed cell, 7 runs (18 atoms, 150 k-points): from 9 s (1 step) to 16 s (6 steps) on 16 vCPUs (AMD EPYC), summing to 84 s.", "r²SCAN single point with band energies, 3 runs (18 atoms, 36 k-points, bands at 17 k-points): 6 to 10 s each on 4 vCPUs (AMD EPYC), summing to 25 s.", "Together these used 24 vCPU-minutes."]}}